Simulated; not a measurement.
{"formula": "Ca3Si8P14", "space_group": "P2_1/c", "property": "effective masses", "method": {"name": "r²SCAN without spin–orbit coupling or phonons, as the bare bands' conductivity masses, averaged over each edge's carriers at 300 K", "program": "The DFT code and BoltzTraP2 26.3.1", "known_error": "In our tests against HSE06 with spin–orbit coupling, r²SCAN's mean masses were 8% off for the electrons of 12 semiconductors and 13% off for the holes of nine, which were mostly too light."}, "notes": ["A carrier's mass is the harmonic mean over directions.", "The distance to the next band is the least at one k-point, among the states within 0.1 eV of the edge.", "Coordinates of k are in the reciprocal axes of the conventional cell.", "The remaining notes are on the crystal's structure and ground state.", "The gap in r²SCAN is typically 20 to 30% too narrow, by our tests."], "structure": {"cell": {"a": 12.176, "b": 13.566, "c": 6.248, "beta": 90.85}, "sites": [["Ca", "2a", 0, 0, 0], ["Ca", "4e", 0.3322, 0.1542, 0.8254], ["Si", "4e", 0.0834, 0.1872, 0.4632], ["Si", "4e", 0.111, 0.6859, 0.0417], ["Si", "4e", 0.3476, 0.5467, 0.8833], ["Si", "4e", 0.3499, 0.6879, 0.3829], ["P", "4e", 0.141, 0.0537, 0.6422], ["P", "4e", 0.1458, 0.1786, 0.129], ["P", "4e", 0.1628, 0.5471, 0.8732], ["P", "4e", 0.167, 0.6736, 0.3871], ["P", "4e", 0.4088, 0.1031, 0.2876], ["P", "4e", 0.4174, 0.5535, 0.2241], ["P", "4e", 0.4244, 0.6795, 0.7165]], "relaxed_in": "r²SCAN", "starting_structure": "a calculated one from the Materials Project"}, "values": {"electron_mass_mₑ": 1.0, "electron_masses_by_direction_mₑ": {"at 15° from c": 0.58, "along b": 1.2, "at 15° from the normal to the bc plane": 2.3}, "electron_density_of_states_mass_mₑ": 2.6, "effective_density_of_conduction_states_at_300_K_per_cm3": 1.1e+20, "conduction_bottom_at": "zone-boundary point k = (0.5, 0.5, −0.5)", "distance_to_the_next_conduction_band_eV": 0.0, "hole_mass_mₑ": 0.5, "hole_masses_by_direction_mₑ": {"along b": 0.32, "along c": 0.36, "normal to the bc plane": 9.3}, "hole_density_of_states_mass_mₑ": 0.82, "effective_density_of_valence_states_at_300_K_per_cm3": 1.9e+19, "valence_top_at": "Γ", "distance_to_the_next_valence_band_eV": 0.19}, "ground_state": {"method": "r²SCAN", "program": "dft", "energy_above_hull_meV_per_atom": 0, "magnetic_order": "none"}, "notes_on_the_results": {"notes": ["Two bands meet at the conduction bottom."]}, "run_times": {"this_property": ["r²SCAN single point with band energies, 6 runs (50 atoms, 12 k-points): from 25 s (bands at 22 k-points) to 2.1 min (bands at 253 k-points) on 16 vCPUs (AMD EPYC), summing to 9.6 min.", "BoltzTraP2, band interpolation and Boltzmann transport (50 atoms, 10 bands, 680 irreducible k-points): 14 s on 4 vCPUs (AMD EPYC).", "Together these used 2.6 vCPU-hours."]}}